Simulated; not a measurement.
{"formula": "Sc8Ru2Ag", "space_group": "Imm2", "property": "optical response and colour of a metal", "method": {"name": "r²SCAN", "program": "dft", "known_error": "In our tests on 21 metals, its reflectance near 633 nm missed the measured one by 4 percentage points in the median, but by 19 to 28 in copper, TiN and AuAl₂, and in an earlier test by 38 in VN."}, "notes": ["The spectrum is that of independent particles, without local fields or spin–orbit coupling. The free electrons' damping isn't calculated, but taken as 0.1 eV. The transitions between bands are smeared by 0.1 eV, and their lifetimes, which would smooth peaks and dips, are left out.", "A reflectance is a flat surface's at normal incidence, and the colour is that of its mirror reflection in daylight. They and ε are means over polarisations. The film is free-standing and has that mean ε, and the sunlight is AM1.5G. The sphere is far smaller than the wavelength, and a value for a range is a mean over photon energy.", "The lowest plasmon is taken as the first energy at which ε₁ rises through zero with an ε₂ under 2, or under 5 if that zero is sharp. The strongest peak of energy loss can lie far higher. Over 8 eV ε₁ often grazes zero, so the plasmon can be many eV wide, and another zero could have counted. Its energy hasn't been tested against measurement."], "values": {"unscreened_plasma_energy_of_free_electrons_eV": 1.78, "least_unscreened_plasma_energy_over_polarisations_eV": 1.25, "polarisation_of_plasmon_and_onset": "along a", "lowest_plasmon_eV": 12.32, "interband_onset_eV": null, "reflectance_percent": {"450 nm": 49, "550 nm": 51, "633 nm": 51, "650 nm": 51}, "permittivity_at_633_nm": {"ε1": 3.7, "ε2": 19}, "interband_ε2": {"0.5 eV": 49, "0.75 eV": 25, "1 eV": 20, "1.25 eV": 25, "1.5 eV": 27, "2 eV": 19, "3 eV": 15, "5 eV": 6.2}, "colour_CIELAB": {"L*": 76, "a*": 0, "b*": 1, "C*": 1}, "sunlight_absorbed_by_an_opaque_piece_percent": 48, "daylight_through_a_10_nm_film_percent": 24, "width_of_hyperbolic_range_eV": 0.0, "absorption_of_a_small_sphere_in_water_um2_per_um3": {"400 to 700 nm": 14, "700 to 1350 nm": 4.4}, "mean_interband_ε2_from_800_to_2500_nm": 26}, "structure": {"cell": {"a": 4.875, "b": 14.594, "c": 6.415}, "sites": [["Sc", "2a", 0, 0, 0], ["Sc", "2b", 0, 0.5, 0.2176], ["Sc", "4d", 0, 0.1621, 0.6309], ["Sc", "4d", 0, 0.2096, 0.0976], ["Sc", "4d", 0, 0.3873, 0.7718], ["Ru", "4d", 0, 0.3288, 0.4004], ["Ag", "2a", 0, 0, 0.4201]], "relaxed_in": "r²SCAN", "starting_structure": "a calculated one from the Alexandria database"}, "ground_state": {"method": "r²SCAN", "program": "dft", "energy_above_hull_meV_per_atom": 34, "magnetic_order": "none"}, "notes_on_the_results": {"notes": ["The free electrons' plasma energy is 1.78 eV (2.4 along a, 1.3 along b and 1.4 along c). The plasmon is given for light polarised along a, where the crystal conducts best. That polarisation's ε₁ first rises through zero at 0.81 eV, but with an ε₂ of 21 that is too damped to count as a plasmon. The lowest zero that is sharp, or has little loss, is the plasmon at 12.32 eV.", "Up to 8 eV, the mean ε₂ of the transitions between bands has a local peak of 27 at 1.5 eV. For light polarised along a, the ε₂ of the transitions between bands is already over 1 at 0.3 eV, the lowest energy that is looked at, so no onset is given. A clear window, in which it stays under 1 just above the plasmon, is looked for only where the plasmon lies under 5 eV.", "At 633 nm, depending on the polarisation, it reflects 50% along a, 53% along b and 49% along c, a contrast of 4 points.", "The absorption of a small sphere of it in water has no strong, clear peak between 0.5 and 5 eV, but rises to 87 μm² per μm³ by 5 eV. The sphere's plasmon needs ε₁ near −3.5 and a small ε₂.", "From 2.40 eV to 3.13 eV, ε₁ is negative for one polarisation and positive for another, and that is the widest of several such stretches. But to count as hyperbolic it has to be larger in size than ε₂ in both, and no such range is 0.05 eV wide. Within that stretch it comes nearest at 2.84 eV, where ε is 0.98 + 16i along a, −0.92 + 15i along b and 0.85 + 18i along c."]}, "run_times": {"this_property": ["r²SCAN single point with independent-particle optics (11 atoms, 243 k-points, 187 bands, k·p interpolation between the k-points): 2.7 min on 4 vCPUs (AMD EPYC)."]}}